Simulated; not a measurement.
{"formula": "La5Ru2Te2", "space_group": "Cmce", "property": "electric field gradients and quadrupole couplings", "method": {"name": "r²SCAN+rVV10", "program": "dft", "known_error": "In our tests on 74 crystals, none a known magnet or with a U, 83 quadrupole couplings lay typically 10% from the measured ones, but small ones can be far off, and in four salts with nearly degenerate d orbitals Fe's Mössbauer splittings were mostly 1.6 to 3 times too large."}, "notes": ["The gradients are for atoms at rest. Vzz is the tensor's principal value of largest size. A coupling is the size of eQVzz/h, for the isotope's tabulated quadrupole moment Q (Stone, IAEA, INDC(NDS)-0833, 2021). A site's number counts its element's sites in the structure's order.", "Spin–orbit coupling is left out, which can move the gradients at and beside Te. In our tests it moved some heavy elements' by next to nothing, and Bi's in Bi₂Se₃ by over half.", "The gradients are those of the magnetic state, whose order, uneven filling of the orbitals or slight distortion can give a site a gradient or an asymmetry that the structure's symmetry forbids. Where it makes a site's atoms differ, the largest is given. An NQR line leaves out the hyperfine field of that order, which would split it."], "caution": "Some of these results are doubtful; see the notes after them.", "structure": {"cell": {"a": 16.222, "b": 8.059, "c": 8.032}, "sites": [["La", "4a", 0, 0, 0], ["La", "16g", 0.1161, 0.1629, 0.3381], ["Ru", "8f", 0, 0.1485, 0.6448], ["Te", "8d", 0.2078, 0, 0]], "relaxed_in": "r²SCAN+rVV10", "starting_structure": "a guess, made by putting other elements into a known structure and scaling its cell"}, "values": {"sites": {"La1": {"Vzz_1e21_V_per_m2": -4.68, "asymmetry": 0.25, "Vzz_axis": "along a (towards a neighbouring Te)", "isotope": "139La", "quadrupole_coupling_size_MHz": 23.3, "highest_NQR_line_MHz": 4.97}, "La2": {"Vzz_1e21_V_per_m2": 4.08, "asymmetry": 0.72, "Vzz_axis": "at 33° to its shortest bond (to Ru)", "isotope": "139La", "quadrupole_coupling_size_MHz": 20.3, "highest_NQR_line_MHz": 4.12}, "Ru": {"Vzz_1e21_V_per_m2": -0.93, "asymmetry": 0.79, "isotope": "101Ru", "quadrupole_coupling_size_MHz": 10.3, "highest_NQR_line_MHz": 2.82}, "Te": {"Vzz_1e21_V_per_m2": 4.17, "asymmetry": 0.1}}}, "ground_state": {"method": "r²SCAN+rVV10", "program": "dft", "energy_above_hull_meV_per_atom": 63, "magnetic_order": "ferromagnetic", "kind_of_order_is_decided_in_this_method": false}, "notes_on_the_results": {"notes": ["At Ru and Te, a coarser mesh of k-points may change the gradient by up to a quarter, or by 0.04 × 10²¹ V/m² where it is small.", "The remaining notes are on the crystal's structure and ground state.", "The magnetic order is undecided, since a rougher run with opposed spins, which are slight within the atomic spheres, ended near or below parallel spins and wasn't followed up. DFT often gives a metal weak moments that the real one lacks, so this one's may not be real."]}, "run_times": {"this_property": ["r²SCAN+rVV10 single point with electric field gradients, 2 runs (18 atoms, spin-polarised): 2.2 min (162 k-points) and 3.6 min (360 k-points) on 16 vCPUs (Intel Xeon)."]}}